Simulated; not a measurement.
{"formula": "Ca2InBi4", "space_group": "I4/mmm", "property": "optical response and colour of a metal", "method": {"name": "r²SCAN+rVV10", "program": "dft", "known_error": "In our tests on 21 metals, its reflectance near 633 nm missed the measured one by 4 percentage points in the median, but by 19 to 28 in copper, TiN and AuAl₂, and in an earlier test by 38 in VN."}, "notes": ["The spectrum is that of independent particles, without local fields or spin–orbit coupling. The free electrons' damping isn't calculated, but taken as 0.1 eV. The transitions between bands are smeared by 0.1 eV, and their lifetimes, which would smooth peaks and dips, are left out.", "A reflectance is a flat surface's at normal incidence, and the colour is that of its mirror reflection in daylight. They and ε are means over polarisations. The film is free-standing and has that mean ε, and the sunlight is AM1.5G. The sphere is far smaller than the wavelength, and a value for a range is a mean over photon energy.", "The lowest plasmon is taken as the first energy at which ε₁ rises through zero with an ε₂ under 2, or under 5 if that zero is sharp. The strongest peak of energy loss can lie far higher. Over 8 eV ε₁ often grazes zero, so the plasmon can be many eV wide, and another zero could have counted. Its energy hasn't been tested against measurement."], "values": {"unscreened_plasma_energy_of_free_electrons_eV": 6.32, "least_unscreened_plasma_energy_over_polarisations_eV": 3.74, "polarisation_of_plasmon_and_onset": "across c", "lowest_plasmon_eV": 12.0, "interband_onset_eV": null, "reflectance_percent": {"450 nm": 64, "550 nm": 67, "633 nm": 71, "650 nm": 73}, "permittivity_at_633_nm": {"ε1": -11, "ε2": 9.7}, "interband_ε2": {"0.5 eV": 74, "0.75 eV": 51, "1 eV": 27, "1.25 eV": 23, "1.5 eV": 14, "2 eV": 9.3, "3 eV": 5.0, "5 eV": 6.1}, "plasmonic_quality_−ε1/ε2_at_633_nm": 1.2, "colour_CIELAB": {"L*": 86, "a*": 1, "b*": 3, "C*": 3}, "sunlight_absorbed_by_an_opaque_piece_percent": 26, "daylight_through_a_10_nm_film_percent": 35, "width_of_hyperbolic_range_eV": 0.0, "absorption_of_a_small_sphere_in_water_um2_per_um3": {"400 to 700 nm": 20, "700 to 1350 nm": 3.1}, "mean_interband_ε2_from_800_to_2500_nm": 36}, "structure": {"cell": {"a": 6.779, "c": 9.62}, "sites": [["Ca", "4c", 0, 0.5, 0], ["In", "2a", 0, 0, 0], ["Bi", "8f", 0.25, 0.25, 0.25]], "relaxed_in": "r²SCAN+rVV10", "starting_structure": "a calculated one from the Alexandria database"}, "ground_state": {"method": "r²SCAN+rVV10", "program": "dft", "energy_above_hull_meV_per_atom": 83, "magnetic_order": "none"}, "notes_on_the_results": {"notes": ["The free electrons' plasma energy is 6.32 eV (7.3 across c and 3.7 along c). The plasmon is given for light polarised across c, where the crystal conducts best. With the transitions between bands, the lowest plasmon lies at 12.00 eV, where that polarisation's ε₁ rises through zero and ε₂, with the free electrons' part, is 0.53.", "Up to 8 eV, the mean ε₂ of the transitions between bands has a local peak of 8.9 at 3.6 eV. For light polarised across c, the ε₂ of the transitions between bands is already over 1 at 0.3 eV, the lowest energy that is looked at, so no onset is given. A clear window, in which it stays under 1 just above the plasmon, is looked for only where the plasmon lies under 5 eV.", "At 633 nm, by axis, ε is −17 + 7.7i across c and −0.22 + 14i along c. Depending on the polarisation, it reflects 83% across c and 48% along c, a contrast of 35 points.", "The absorption of a small sphere of it in water has no strong, clear peak between 0.5 and 5 eV, but rises to 87 μm² per μm³ by 5 eV. The sphere's plasmon needs ε₁ near −3.5 and a small ε₂.", "From 2.82 eV to 3.57 eV, ε₁ is negative for one polarisation and positive for another, and that is the widest of several such stretches. But to count as hyperbolic it has to be larger in size than ε₂ in both, and no such range is 0.05 eV wide. Within that stretch it comes nearest at 3.36 eV, where ε is −3.9 + 4.2i across c and 5.7 + 10i along c.", "The remaining notes are on the crystal's structure and ground state.", "The crystal's relaxation began in space group Fmmm with 7 atoms in the primitive cell, and ended within 0.03 Å of the higher symmetry of space group I4/mmm."]}, "run_times": {"this_property": ["r²SCAN+rVV10 single point with independent-particle optics (7 atoms, 7×7×7 k-mesh, 70 empty bands, k·p interpolation between the k-points): 23 min on 4 vCPUs (AMD EPYC)."]}}